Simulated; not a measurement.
{"formula": "C12H12Cl4N2Pd", "space_group": "P-1", "property": "Bader charges", "method": {"name": "r²SCAN+rVV10, with Bader's analysis of the density", "program": "our DFT code", "known_error": "In our tests on over 100 crystals, our DFT code's and VASP's mean charges of an element differed by 0.01 e in the median, and by about 0.3 e at most, in perchlorates, where our DFT code's match a calculation with all the electrons."}, "notes": ["Sites are numbered by element in the order of the structure's list, and are given only where an element's atoms differ by 0.05 e or more.", "A Bader charge is not an oxidation state: in a salt it's usually smaller, and in an alloy it also counts how the atoms share the space.", "Our own script averages the atoms' charges, and gives any maximum of the density on a bond between two like atoms of a non-metal or metalloid to those atoms."], "caution": "The crystal's structure or ground state is in some doubt; see the notes after the results.", "values": {"mean_charges_e": {"N": -1.36, "H": 0.2, "Pd": 0.68, "C": 0.17, "Cl": -0.57}, "charges_of_unlike_sites_e": {"H1": 0.17, "H2": 0.51, "H3": 0.12, "H4": 0.16, "H5": 0.09, "H6": 0.12, "C1": 0.46, "C2": 0.01, "C3": 0.49, "C4": 0.01, "C5": 0.03, "C6": -0.01}, "mean_basin_volumes_Å3": {"N": 13.3, "H": 5.2, "Pd": 17.5, "C": 9.9, "Cl": 31.1}}, "structure": {"cell": {"a": 6.682, "b": 7.163, "c": 8.048, "alpha": 71.41, "beta": 74.4, "gamma": 78.68}, "sites": [["N", "2i", 0.2104, 0.536, 0.7232], ["H", "2i", 0.1287, 0.7168, 0.4873], ["H", "2i", 0.152, 0.6481, 0.7839], ["H", "2i", 0.2696, 0.4545, 0.3284], ["H", "2i", 0.3001, 0.3523, 0.9533], ["H", "2i", 0.4501, 0.1394, 0.3225], ["H", "2i", 0.4542, 0.0766, 0.8154], ["Pd", "1a", 0, 0, 0], ["C", "2i", 0.1985, 0.5704, 0.5518], ["C", "2i", 0.2777, 0.424, 0.4674], ["C", "2i", 0.2976, 0.3632, 0.8169], ["C", "2i", 0.3711, 0.2402, 0.5591], ["C", "2i", 0.3793, 0.212, 0.7383], ["C", "2i", 0.4572, 0.0924, 0.4632], ["Cl", "2i", 0.079, 0.0592, 0.2417], ["Cl", "2i", 0.2481, 0.7217, 0.0238]], "relaxed_in": "r²SCAN+rVV10", "starting_structure": "a measured one from the Crystallography Open Database"}, "ground_state": {"method": "r²SCAN+rVV10", "program": "our DFT code", "energy_above_hull_meV_per_atom": 179, "magnetic_order": "none"}, "notes_on_the_results": {"notes": ["The remaining notes are on the crystal's structure and ground state.", "In our tests on crystals of molecules, so narrow a gap in r²SCAN+rVV10 was typically 25 to 40% narrower than HSE06's."]}, "run_times": {"this_property": ["Our DFT code, r²SCAN+rVV10 single point with Bader charges (31 atoms, 144 k-points): 20 s on 16 vCPUs (AMD EPYC)."]}}